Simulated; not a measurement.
{"formula": "C19H12F4I2O2S", "space_group": "P-1", "property": "Bader charges", "method": {"name": "r²SCAN+rVV10, with Bader's analysis of the density", "program": "our DFT code", "known_error": "In our tests on over 100 crystals, our DFT code's and VASP's mean charges of an element differed by 0.01 e in the median, and by about 0.3 e at most, in perchlorates, where our DFT code's match a calculation with all the electrons."}, "notes": ["Sites are numbered by element in the order of the structure's list, and are given only where an element's atoms differ by 0.05 e or more.", "A Bader charge is not an oxidation state: in a salt it's usually smaller, and in an alloy it also counts how the atoms share the space.", "Our own script averages the atoms' charges, and gives any maximum of the density on a bond between two like atoms of a non-metal or metalloid to those atoms.", "The values leave out spin–orbit coupling.", "The remaining notes are on the crystal's structure and ground state.", "In a crystal of molecules, the gap in r²SCAN+rVV10 was typically 35 to 45% narrower than by G₀W₀ in our tests."], "structure": {"cell": {"a": 7.909, "b": 8.189, "c": 15.263, "alpha": 99.09, "beta": 98, "gamma": 91.74}, "sites": [["C", "2i", 0.0079, 0.4927, 0.0899], ["C", "2i", 0.0755, 0.6375, 0.972], ["C", "2i", 0.0821, 0.6282, 0.0625], ["C", "2i", 0.1315, 0.4171, 0.6307], ["C", "2i", 0.1691, 0.0582, 0.2694], ["C", "2i", 0.169, 0.3265, 0.5514], ["C", "2i", 0.1635, 0.5881, 0.6477], ["C", "2i", 0.2233, 0.9822, 0.3428], ["C", "2i", 0.237, 0.4034, 0.4881], ["C", "2i", 0.2343, 0.665, 0.5856], ["C", "2i", 0.2699, 0.5744, 0.505], ["C", "2i", 0.2834, 0.1567, 0.2361], ["C", "2i", 0.3644, 0.5778, 0.3639], ["C", "2i", 0.393, 0.0039, 0.3832], ["C", "2i", 0.402, 0.3691, 0.0152], ["C", "2i", 0.4343, 0.3727, 0.9285], ["C", "2i", 0.4522, 0.1811, 0.2766], ["C", "2i", 0.466, 0.494, 0.0852], ["C", "2i", 0.5051, 0.1048, 0.3503], ["H", "2i", 0.0372, 0.0409, 0.2382], ["H", "2i", 0.0773, 0.3556, 0.679], ["H", "2i", 0.1437, 0.1932, 0.5375], ["H", "2i", 0.1339, 0.9053, 0.3684], ["H", "2i", 0.1324, 0.6634, 0.7078], ["H", "2i", 0.2403, 0.2143, 0.1784], ["H", "2i", 0.2626, 0.3304, 0.4262], ["H", "2i", 0.2464, 0.5146, 0.3265], ["H", "2i", 0.4085, 0.6718, 0.3282], ["H", "2i", 0.4372, 0.9404, 0.4384], ["H", "2i", 0.4627, 0.4886, 0.3725], ["H", "2i", 0.4576, 0.7429, 0.7489], ["O", "2i", 0.1824, 0.9508, 0.6817], ["O", "2i", 0.335, 0.6637, 0.449], ["S", "2i", 0.2729, 0.8848, 0.6039], ["I", "2i", 0.1852, 0.8407, 0.9301], ["I", "2i", 0.3352, 0.1865, 0.8225], ["F", "2i", 0.0193, 0.4898, 0.1778], ["F", "2i", 0.162, 0.7482, 0.125], ["F", "2i", 0.3081, 0.2432, 0.033], ["F", "2i", 0.4287, 0.4832, 0.1671]], "relaxed_in": "r²SCAN+rVV10", "starting_structure": "a measured one from the Crystallography Open Database"}, "values": {"mean_charges_e": {"C": 0.13, "H": 0.07, "O": -1.25, "S": 1.33, "I": 0.29, "F": -0.68}, "charges_of_unlike_sites_e": {"C1": 0.61, "C2": -0.16, "C3": 0.63, "C4": -0.02, "C5": -0.02, "C6": -0.03, "C7": -0.02, "C8": -0.02, "C9": -0.01, "C10": -0.2, "C11": 0.55, "C12": -0.02, "C13": 0.44, "C14": -0.03, "C15": 0.6, "C16": -0.16, "C17": -0.03, "C18": 0.6, "C19": -0.21, "O1": -1.33, "O2": -1.17, "I1": 0.25, "I2": 0.32}, "mean_basin_volumes_Å3": {"C": 10.3, "H": 6.6, "O": 15.5, "S": 16.8, "I": 44.8, "F": 15.9}}, "ground_state": {"method": "r²SCAN+rVV10", "program": "our DFT code", "energy_above_hull_meV_per_atom": 326, "magnetic_order": "none"}, "notes_on_the_results": {"notes": ["The remaining notes are on the crystal's structure and ground state.", "Its volume ends 7% smaller than in the measured structure from which it began. The calculation leaves out thermal and zero-point expansion."]}, "run_times": {"this_property": ["Our DFT code, r²SCAN+rVV10 single point with Bader charges (80 atoms, 50 k-points): 77 s on 16 vCPUs (Intel Xeon)."]}}